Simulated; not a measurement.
{"title": "GeHCl leaving (*Ge)GeH₂Cl, on Ge(111), with one H on each top Ge atom", "sort": "elimination of a divalent product", "process": "chemical etching, by neutral molecules or atoms in a vacuum, with no ions, light or solvent", "equation": "(*Ge)GeH₂Cl → *GeH + GeHCl(g)", "notation": "A star marks an atom that is bound to the rest of the solid, a dot a dangling bond, and (g) one molecule or atom in the gas.", "surface": "Ge(111), with one H on each top Ge atom. In place of one H, a further Ge atom with H, H and Cl was bound to the surface.", "series": [{"series": "A surface atom hands back one end group and leaves with two (the surface: Ge(111), with one H on each top Ge atom; the site: 1; the atom's end groups: H₂Cl; the atom's bonds to the solid: 1; the added atom: Ge)", "what_changes": "the group that moves", "here": "H"}, {"series": "A surface atom hands back one end group and leaves with two (the surface: Ge(111), with one H on each top Ge atom; the site: 1; the atom's bonds to the solid: 1; the added atom: Ge; the group that moves: H)", "what_changes": "the atom's end groups", "here": "H₂Cl"}], "method": {"slab": "The slab was cut from the bulk crystal, with 3 bilayers and an H-capped back. The lowest bilayer and its H are held. For this record DFT relaxed all but the 27 held atoms of the slab's 75 (Ge₅₅H₁₉Cl), in a periodic cell of 12.00 by 12.00 Å at 120° (1.25 nm²) that is 25 Å high. The cell's sides and the held atoms' places were set beforehand, with our DFT code, another plane-wave PAW code.", "dft": "Plane-wave PAW DFT in VASP 6.6.1, with a cutoff of 500 eV, a 2×2 mesh of k-points shifted from Γ by 0.5 and 0.5 of a step, Gaussian smearing of 0.01 eV and a dipole correction. Each gas is one molecule in a box, at the same cutoff. The PAW datasets are VASP's Cl_h, Ge_GW, Ge_d and H_GW, whose projectors are applied in real space on slabs. Of an element's two, the one with the d shell as valence is for its atoms in the bonds that the search named, those that leave, those bound to N, O or F before the step, and a gas's. Structures were converged on r²SCAN+rVV10's own forces, to 0.045 eV/Å unless a doubt says otherwise, by our optimiser, in which a learned potential only chooses the next point. Each energy is then a single point from a fresh start, with its total moment held at a whole number. Where a closed shell on a slab had orbitals that polarise easily, or a narrow gap, a start with opposed moments was tried too, and a triplet if that won, if the gap was narrow or, in r²SCAN+rVV10, if one atom had filled and empty levels close together. A molecule with a small gap was tried at other total moments. Other methods began from r²SCAN+rVV10's moments, and on a slab kept an open shell's total. The lowest state is given, and that search can miss a lower one. The values in HSE06-D3(BJ), rev-vdW-DF2 and RPBE are such single points on r²SCAN+rVV10's structures, and not those methods' own minima or saddles. RPBE has no dispersion term, so can put a state that dispersion binds, as it does a large adsorbed molecule, far too high. Short launches in RPBE start each run, seed its spins, and print the charges of r²SCAN+rVV10's orbitals, which they then hold still. Their energies and forces, of which VASP can warn, aren't used. HSE06's exact exchange is on VASP's coarser grid (PRECFOCK = Fast), which by an estimate puts about 1% of such cases off by 0.02 to 0.05 eV, or over 10% of a small value.", "search": "Paths were searched with the potential PET-MAD (PET-MAD-S 1.6, learned from r²SCAN without spin), with D3(BJ) added. From 2 choices of reacting atoms it relaxed 117 poses with the bonds half made, tried to climb from 15 of them to saddles, and drove the bonds from 10 other starts, and found 21 paths, repeats included. 2 of the lowest paths were then tried in DFT. The record gives the lowest, preferring those without side reactions. Each saddle has a negative curvature in DFT, and was followed down on both sides. A lower path, or another reaction altogether, may exist. Beside those counts, a second search from 28 new starts, with another learned potential, offered DFT one further path. The path that is given came from it. The lowest product was also sought by a second search, from new starts.", "clusters": "A value “on a cluster” is the slab's in HSE06-D3(BJ), plus the named method's less HSE06-D3(BJ)'s on H11ClGe5, which is cut from each structure around the reacting atoms, with H on its 9 cut bonds. A gas is its own cluster. Those runs are PySCF's, all-electron and scalar-relativistic (X2C), with density fitting and no counterpoise correction. The functionals are in x2c-TZVPPall with added diffuse functions, and the VV10 and rVV10 terms are evaluated on densities that were converged without them. CCSD(T) is on restricted Hartree–Fock orbitals in x2c-TZVPPall, with a frozen core, and without the empty natural orbitals that MP2 and HSE06 hardly fill. MP2 adds those orbitals and the step to x2c-QZVPPall with diffuse functions, without extrapolating. Whatever the cluster leaves out, such as most of a molecule's binding by dispersion, stays the hybrid's. As a test of the cut, the change from r²SCAN+rVV10 to HSE06-D3(BJ) in the reaction energy differs by 0.13 eV between cluster and slab, or 7% of that value. In six steps of deposition, ωB97M-V's values on a cluster lay a mean 0.07 eV (6%) from its values on the whole slab in our DFT code, mostly binding more, and 0.19 eV (25%) for one adsorption.", "zero_point_terms": "They are harmonic, from the vibrations of 8 atoms at and around the reacting bonds, with all the others held. DFT's are from central differences of 0.03 Å, which soften the turning of an X–H, so that a free H₂'s or HF's reads up to about 200i cm⁻¹. "}, "known_errors": ["Against seven measured activation energies of eliminations from silanes, halodisilanes and germanes in the gas, r²SCAN+rVV10 with zero-point terms was off by 0.18 eV on average (8%), and missed our mark on the changes between like reactions (0.28 eV off, or about 100% of their mean size). On those molecules ωB97M-V (7%) and CCSD(T) (5%) met our marks. Taking SiF₂, SiCl₂, GeCl₂ or GeBr₂ out of a whole dimer on a perfect (100) terrace needed about twice the energy that their measured desorption temperatures imply (2.1 eV or 93% more, for an assumed prefactor of 10¹⁴ per second), which missed our mark, so a real face probably loses them by another route. These checks, and any counts of repeated searches, are from calculations in our DFT code, another code. The quickest 26 of 28 steps that were searched afresh in both codes had the same sort of outcome, though in one a search found only a part of the path. Their r²SCAN+rVV10 barriers and other energies differed by a mean 0.018 eV (under 2%), and by at most 0.05 eV but for two reaction energies (0.13 and 0.28 eV), whose searches probably found different products. The other 2 weren't compared.", "In a random 44 steps with a whole barrier, a harder search from another seed moved that by a mean 0.04 eV (3%), and lowered no highest saddle by over 0.05 eV, but in two it found only a barrier 0.3 or 0.5 eV (5 or 48%) higher. Of eight with a partial or stray path, it lowered one by 1.05 eV (75% of those barriers' mean). Of 11 with no barrier, it gave a saddle in one. ", "Energies are electronic ones, extrapolated to no smearing, with no zero-point, thermal or entropy terms and no spin–orbit coupling. They hold for this slab and coverage, and the slab's size wasn't varied for this case."], "reacting_bonds": {"mechanism_searched": "The reacting Ge atom hands H to the Ge atom below it, and leaves.", "site_and_mechanism": "directly", "bonds_to_form": ["Ge46–H73"], "bonds_to_break": ["Ge72–H73", "Ge72–Ge46"]}, "outcome": "One saddle was found on the path. After that the new bonds are made, but what leaves had to be dragged off, and fell back when it was let go, so the path's end is no minimum. The path's end lies 0.13 eV above the saddle, so the whole step needs more than its barrier. The step's largest rise is from the surface before the step to the products apart.", "values": [{"quantity": "barrier, for a part of the step", "definition": "The energy of the saddle less that of the surface before the step.", "eV": {"r²SCAN+rVV10": 1.53, "CCSD(T) on a cluster": 1.73, "HSE06-D3(BJ)": 1.62, "rev-vdW-DF2": 1.38, "RPBE": 1.44, "ωB97M-V on a cluster": 1.69}, "agreement": "The slab's 3 methods with dispersion span 0.24 eV, or 16% of r²SCAN+rVV10's value.", "zero_point_term_to_add_eV": {"r²SCAN+rVV10": -0.08}}, {"quantity": "largest rise", "definition": "Each method's own largest rise from one state to a later one, between the reactants and the products, among the states that it calculated. In r²SCAN+rVV10 it's from the surface before the step to the products apart.", "eV": {"r²SCAN+rVV10": 1.82, "CCSD(T) on a cluster": 1.82, "HSE06-D3(BJ)": 1.94, "rev-vdW-DF2": 1.58, "RPBE": 1.44, "ωB97M-V on a cluster": 1.72}, "agreement": "The slab's 3 methods with dispersion span 0.36 eV, or 20% of r²SCAN+rVV10's value.", "zero_point_term_to_add_eV": {"r²SCAN+rVV10": -0.09}}, {"quantity": "reaction energy", "definition": "The energy of the products apart less that of the surface before the step. It's negative where the step releases energy. The surface after was relaxed from this path's end, and may not be in its lowest form.", "eV": {"r²SCAN+rVV10": 1.82, "CCSD(T) on a cluster": 1.82, "HSE06-D3(BJ)": 1.94, "rev-vdW-DF2": 1.58, "RPBE": 1.06, "ωB97M-V on a cluster": 1.72}, "agreement": "The slab's 3 methods with dispersion agree on the sign, and span 0.36 eV, or 20% of r²SCAN+rVV10's value. RPBE, without dispersion, has the same sign as r²SCAN+rVV10.", "zero_point_term_to_add_eV": {"r²SCAN+rVV10": -0.09}}], "notes": ["Where two minima follow each other on the path, the saddle between them wasn't located. They can differ in conformation or in bonding.", "A separate search over sites and conformers found no product of this equation alone that lies more than 0.05 eV below this path's.", "No rate is given, since the barrier or the vibrations that were calculated don't support one."], "states": {"about": "All of these are r²SCAN+rVV10's, unless a key names another method. An atom's number is its place in the cell, and a bonded neighbour is any atom within about 1.3 times the sum of the covalent radii, which at a saddle can be a mere contact. Energies count from the surface before the step, with any arriving gas far away. An imaginary wavenumber is from DFT's curvature along a direction that the optimiser's model gave, so its size is roughly a lower limit. Stiff vibrations are the harmonic ones above 1300 cm⁻¹, of the atoms around the reacting bonds alone. A slab's gap and edges are those of the whole thin slab at its k-points, surface states and underside included, so they aren't the material's own. Those points omit Γ, so they can overstate even the slab's gap, and serve only to compare states. Where a molecule has no bound empty level, its LUMO is a state of its box. The dipole is the whole cell's, and is positive where its positive end is on top. Bader's charges are left out where their basins were doubtful, and on a slab with covalent bonds between like atoms, where their signs can mislead. Hirshfeld's are on another scale, and are usually several times smaller. ", "in_order": [{"state": "the surface before the step", "is": "a minimum", "energy_eV": 0.0, "lengths_Å": {"Ge46–H73": 3.34, "Ge72–H73": 1.53, "Ge72–Ge46": 2.42}, "stiff_vibrations_per_cm": [2106, 2128], "bonded_neighbours_Å": {"Ge46": "Ge72 2.42, Ge40 2.44, Ge39 2.44, Ge37 2.44", "Ge72": "H73 1.53, H74 1.53, Cl75 2.18, Ge46 2.42", "H73": "Ge72 1.53"}, "hirshfeld_charges_e": {"Ge46": 0.0, "Ge72": 0.23, "H73": -0.05}, "gap_eV": {"r²SCAN+rVV10": 1.49, "HSE06-D3(BJ)": 1.82}, "band_edges_from_the_vacuum_eV": {"r²SCAN+rVV10": {"highest_filled": -4.93, "lowest_empty": -3.44}, "HSE06-D3(BJ)": {"highest_filled": -5.11, "lowest_empty": -3.29}}, "dipole_e_Å": -0.17}, {"state": "the path's start", "is": "a minimum", "energy_eV": 0.0, "lengths_Å": {"Ge46–H73": 3.35, "Ge72–H73": 1.53, "Ge72–Ge46": 2.42}}, {"state": "the saddle", "is": "a saddle", "energy_eV": 1.53, "lengths_Å": {"Ge46–H73": 1.98, "Ge72–H73": 1.71, "Ge72–Ge46": 2.51}, "angles_deg": {"Ge72–H73–Ge46": 85, "Ge72–Ge46–H73": 43}, "imaginary_wavenumber_per_cm": 393, "stiff_vibrations_per_cm": [1481, 1994], "bonded_neighbours_Å": {"Ge46": "Ge39 2.44, Ge37 2.45, Ge40 2.47, Ge72 2.51", "Ge72": "H74 1.55, H73 1.71, Cl75 2.21, Ge46 2.51", "H73": "Ge72 1.71"}, "hirshfeld_charges_e": {"Ge46": 0.07, "Ge72": 0.14, "H73": -0.07}, "gap_eV": {"r²SCAN+rVV10": 1.47, "HSE06-D3(BJ)": 1.81}, "dipole_e_Å": -0.33}, {"state": "intermediate 1", "is": "a minimum", "energy_eV": 1.24, "lengths_Å": {"Ge46–H73": 1.61, "Ge72–H73": 1.87, "Ge72–Ge46": 3.07}}, {"state": "the path's end", "is": "no minimum, but the point to which the atoms were dragged", "energy_eV": 1.66, "lengths_Å": {"Ge46–H73": 1.56, "Ge72–H73": 2.97, "Ge72–Ge46": 4.48}}, {"state": "the surface after the step", "is": "a minimum", "lengths_Å": {"Ge46–H73": 1.54}, "stiff_vibrations_per_cm": [2043], "bonded_neighbours_Å": {"Ge46": "H73 1.54, Ge39 2.44, Ge40 2.44, Ge37 2.44", "H73": "Ge46 1.54"}, "hirshfeld_charges_e": {"Ge46": 0.05, "H73": -0.06}, "gap_eV": {"r²SCAN+rVV10": 1.49, "HSE06-D3(BJ)": 1.82}, "band_edges_from_the_vacuum_eV": {"r²SCAN+rVV10": {"highest_filled": -4.69, "lowest_empty": -3.2}, "HSE06-D3(BJ)": {"highest_filled": -4.87, "lowest_empty": -3.05}}, "dipole_e_Å": 0.0}, {"state": "the leaving gas", "is": "a molecule of GeHCl", "stiff_vibrations_per_cm": [1872], "bonded_neighbours_Å": {"Ge72": "H74 1.60, Cl75 2.18"}, "hirshfeld_charges_e": {"Ge72": 0.3}, "homo_lumo_gap_eV": {"r²SCAN+rVV10": 2.62, "HSE06-D3(BJ)": 3.39}}]}, "structures": {"about": "Positions in Å of the reacting groups and the atoms that hold them, with the vacuum along +z. The minima and saddles are r²SCAN+rVV10's. The slab is periodic in its plane, so two bonded atoms may be printed a cell apart.", "the path's start": "Ge37 1.99 8.09 14.07; Ge39 4.00 4.61 14.03; Ge40 6.00 8.09 14.07; Ge46 4.00 6.92 14.83; Ge72 4.04 6.73 17.24; H73 2.80 6.06 17.84; H74 5.30 6.05 17.77; Cl75 4.08 8.73 18.09", "the saddle": "Ge37 1.99 8.09 14.06; Ge39 4.00 4.56 14.05; Ge40 6.01 8.09 14.06; Ge46 3.99 6.88 14.79; Ge72 4.43 6.65 17.24; H73 2.94 6.55 16.42; H74 3.74 5.56 18.11; Cl75 3.91 8.55 18.23", "the surface after the step": "Ge37 2.01 8.08 14.06; Ge39 4.00 4.62 14.06; Ge40 6.01 8.08 14.06; Ge46 4.01 6.93 14.84; H73 4.01 6.92 16.39"}, "run_times": ["relaxations with the learned potential PET-MAD and D3(BJ) (75 atoms): 45 s on 8 vCPUs (Intel Xeon).", "search for the step's paths with the learned potential PET-MAD and D3(BJ) (75 atoms): 1,969 s on 16 vCPUs (AMD EPYC).", "starts for a second search with the learned potential PET-MAD and D3(BJ) (75 atoms): 315 s on 8 vCPUs (AMD EPYC).", "searches for saddles and their ends with a learned potential, and not DFT (75 atoms): 10 s on one shared H100.", "single points on a second search's paths with the learned potential PET-MAD and D3(BJ) (75 atoms): 20 s on 4 vCPUs (AMD EPYC).", "search for the lowest product with the learned potential PET-MAD and D3(BJ) (75 atoms): 161 s on 16 vCPUs (AMD EPYC).", "first guesses at the step's saddles with the learned potential PET-MAD and D3(BJ) (75 atoms): 190 s on 16 vCPUs (Intel Xeon).", "relaxations with a learned potential, and not DFT (72 atoms): 10 s on one shared H100.", "checks of the proposed structures with the learned potential PET-MAD and D3(BJ) (75 atoms): 19 s on 8 vCPUs (Intel Xeon).", "single points of a molecule or a capped cluster in HSE06-D3(BJ), ωB97M-V, r²SCAN+rVV10, in a triple-zeta basis, in PySCF, 4 runs (3 to 17 atoms): 19 to 203 s each on 8 vCPUs (Intel Xeon).", "CCSD(T) of a molecule or a capped cluster in a triple-zeta basis, with MP2 in a quadruple-zeta one, in PySCF, 3 runs (14 to 17 atoms): 327 to 1,831 s each on 16 vCPUs (Intel Xeon).", "CCSD(T) of a molecule or a capped cluster in a triple-zeta basis, with MP2 in a quadruple-zeta one, in PySCF (3 atoms): 14 s on 8 vCPUs (Intel Xeon)."]}